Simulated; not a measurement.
{"formula": "ZnGa2Se4", "space_group": "P-42m", "property": "point defect", "of": {"defect": "Co on Zn's site"}, "method": {"name": "HSE06 supercell at one k-point, with the atoms held where r²SCAN left them after a search in PBEsol, and corrected for its size", "program": "VASP 6.6.1, with our DFT code for the band gap and the permittivities, and pydefect 0.10.1 for the correction", "known_error": "Twelve levels of V to Ni in five semiconductors, none an oxide or halide, lay 0.2 eV too near the valence band on average and up to 0.75."}, "notes": ["Charges from +3 to −3 were calculated, in a supercell of 56 atoms whose images lie 11.3 Å apart. There, at one mean-value k-point, away from Γ, VASP relaxed 34 defect structures with PBEsol, and then, with r²SCAN, the best at each charge that the defect held. A relaxation stops, often at its first step in the second functional, once it is predicted to gain under 4 meV more in the first or 8 meV in the second, and that gain is counted. One that runs out of steps may have up to 50 meV left. The size correction (after Kumagai and Oba) uses a static permittivity of 9.9 to 10.2 by axis.", "VASP then ran HSE06 on five of the defect's structures and on the perfect cell, with the atoms held. Those are the states that were stable in r²SCAN or might become so, with any other spin that lay lowest in PBEsol but that neither of the two could hold, and the hybrid hasn't tested any other charge. The valence-band top is the perfect cell's highest level, moved by r²SCAN's step from its k-point to the true top, and the gap of 2.2 eV is HSE06's by our DFT code.", "Where Co has a partly filled d or f shell, its levels are less sure, since its structures and spins come from semilocal functionals, and a hybrid too can misplace such a shell.", "Only the nearest neighbours are listed, so longer bonds may be left out.", "The remaining notes are on the crystal's structure and ground state.", "The gap in r²SCAN is typically 20 to 30% too narrow, by our tests."], "caution": "The crystal's structure or ground state is in some doubt; see the notes after the results.", "values": {"host_band_gap_eV": 2.17, "stable_charges": [0], "transition_levels": []}, "structure": {"cell": {"a": 5.463, "c": 5.635}, "sites": [["Zn", "1a", 0, 0, 0], ["Ga", "2f", 0.5, 0, 0.5], ["Se", "4n", 0.2659, 0.2659, 0.2394]], "relaxed_in": "r²SCAN", "starting_structure": "a calculated one from the Alexandria database"}, "ground_state": {"method": "r²SCAN", "program": "our DFT code", "energy_above_hull_meV_per_atom": 9, "magnetic_order": "none"}, "notes_on_the_results": {"notes": ["The defect is neutral at every Fermi level, with no level found in the gap. No positive state was found to be stable in the gap (though the crossing (+1/0) lies only 0.21 eV inside the valence band). No negative state was found to be stable in the gap (though the crossing (0/−1) lies only 0.14 eV inside the conduction band).", "Counting from the valence-band top, the study from r²SCAN's energies, in the same gap, has (+1/0) at 0.29 eV; (0/−1) at 2.01 eV.", "At a charge of 0, with three unpaired electrons and 92% of the atoms' spin on one Co, it has 4 Se at 2.41 Å, where Zn had 4 Se at 2.46 Å.", "In HSE06 some of the charge is in a band at a charge of +3 and −3, so those are left out.", "The remaining notes are on the crystal's structure and ground state.", "The crystal lies 9 meV per atom above another structure of this formula, one from the Materials Project in space group I-4."]}, "run_times": {"this_property": ["Our DFT code, r²SCAN single point (7 atoms, 54 k-points): 7 s on 4 vCPUs (Intel Xeon).", "Our DFT code, HSE06 single point with band energies, 2 runs (7 atoms, 54 k-points, bands at 1 k-point): 20 to 42 s each on 16 vCPUs.", "Our DFT code, r²SCAN single point with band energies (7 atoms, 108 k-points, bands at 4 k-points): 8 s on 4 vCPUs (Intel Xeon).", "Our DFT code, r²SCAN DFPT Γ-point phonons, permittivity and Born charges with their ground state (7 atoms, 5×5×5 k-mesh, further k-points of its own for the field's response): 29 s on 16 vCPUs (AMD EPYC).", "pydefect, finite-size charge corrections, 43 runs: 2 to 4 s each on 4 vCPUs, summing to 94 s.", "Its runs, timed or not, include those on the perfect crystal, and the semilocal search for the defect's structures."]}}